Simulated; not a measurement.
{"material": "amorphous Al₆₉Sc₃₁ oxide", "family": "amorphous high-κ oxides", "design": {"base": "Al", "second": "Sc", "second_percent": 31, "third": null, "third_percent": 0, "fourth": null, "fourth_percent": 0, "nitrogen": 0}, "nominal_atomic_percent": {"Al": 27.6, "O": 60.0, "Sc": 12.4}, "method": "One cell of this glass, which learned potentials quenched from the melt and DFT then relaxed. One cell's values scatter about the glass's. Springs kept the hot anions from pairing. So fast a quench leaves more disorder than a real glass has, and the composition may really crystallise or unmix. VASP then calculated the cells in r²SCAN+rVV10 at one k-point, without spin. A cell counts as relaxed if no force is over 0.15 eV/Å. A learned potential proposes how the ions follow a strain or a field, and directions in which it slides are pinned. That can leave one cell's modulus a fifth too high. The moduli are Voigt's averages, an upper bound. Neighbours are counted within 1.32 times the cation's usual distance to its three nearest anions, and their means are over the cations. The mean bond length averages each kind of bond's median. The formation energy is from the elements' crystals and molecules, whose runs had their own cutoff and k-meshes, with no correction. The electrons' responses are plain r²SCAN's. The spectrum is of independent electrons on a finer mesh, with the empty bands raised by HSE06's shift. Tauc's line is fitted where α is 30,000 to 200,000 per cm, and no gap is given where it ends well below the cells' lowest transitions. The index is at 633 nm, from ε∞ in a finite field, with that spectrum's dispersion.", "check_against_measurements": {"summary": "Against measurements on dense films and bulk glasses of oxides and oxynitrides, this method's mean error, and its root-mean-square error in a change, were: density 1% low and 5% (45 cases); Young's modulus 18% low and 21% (29 cases); index 1% high and 3% (34 cases); dielectric constant κ 3% low and 37% (76 cases); Tauc gap 13% low and 23% (31 cases, and 1 with no value). Over amorphous materials of all sorts, they were 1% high and 2% for 50 bond lengths, and 1% high and 13% for 53 coordination numbers. No formation energy or thermal conductivity was compared.", "properties": {"density": {"bar": "met", "least_change_taken_as_resolved": "12%"}, "Young's modulus": {"bar": "missed, with an error in a change of 21% (23% among films), against a bar of 11% and 64% for predicting no change", "least_change_taken_as_resolved": "26%"}, "refractive index": {"bar": "missed, with an error in a change of 4.1% among films, against a bar of 3.5% and 19% for predicting no change", "least_change_taken_as_resolved": "7%"}, "dielectric constant κ": {"bar": "missed, with an error in a change of 37% (45% among films), against a bar of 15% and 90% for predicting no change", "least_change_taken_as_resolved": "57%"}, "Tauc gap": {"bar": "missed, with an error in a change of 23%, against a bar of 9% and 39% for predicting no change", "least_change_taken_as_resolved": "26%"}, "mean bond length": {"bar": "missed, with an error in a change of 2.7% among films, against a bar of 2% and 22% for predicting no change", "least_change_taken_as_resolved": "4%"}, "mean coordination number": {"bar": "missed, with an error in a change of 13% (15% among films), against a bar of 10% and 69% for predicting no change", "least_change_taken_as_resolved": "17%"}}}, "atoms_in_the_cell": {"Al": 28, "O": 60, "Sc": 12}, "density_g_per_cm3": 3.373, "youngs_modulus_gpa": 153.866, "mean_coordination": 4.975, "mean_bond_length_angstrom": 1.911, "formation_energy_ev_per_atom": -3.411, "static_dielectric_constant": 10.827, "refractive_index": 1.806, "tauc_gap_ev": 6.104, "bulk_modulus_gpa": 114.528, "shear_modulus_gpa": 60.288, "electronic_dielectric_constant": 3.196, "hse06_gap_between_levels_at_gamma_ev": 5.743, "failures": [], "structure_from_the_learned_potential": {"cubic_cell_side_angstrom": 10.344, "positions_angstrom": {"Al": [[2.044, 7.584, 6.565], [4.943, 2.556, 0.349], [10.176, 3.607, 5.124], [9.353, 8.37, 6.821], [7.992, 2.165, 6.768], [10.065, 9.723, 2.015], [1.874, 2.428, 9.672], [9.13, 7.121, 1.269], [6.114, 3.782, 8.263], [5.497, 4.654, 1.754], [4.92, 8.371, 4.783], [6.151, 0.599, 8.682], [7.902, 4.505, 0.257], [7.944, 8.28, 3.953], [9.569, 0.223, 5.297], [2.788, 3.051, 1.999], [6.316, 0.334, 5.491], [8.115, 5.216, 3.108], [5.258, 5.338, 4.51], [9.916, 3.317, 8.307], [2.235, 8.733, 3.538], [3.633, 10.213, 10.04], [4.295, 8.828, 7.483], [1.096, 1.189, 3.623], [4.553, 6.2, 7.138], [3.816, 2.398, 4.834], [1.805, 7.68, 0.78], [7.459, 9.937, 1.133]], "O": [[6.338, 4.679, 3.294], [9.943, 5.904, 2.484], [1.615, 6.297, 10.095], [4.536, 3.196, 2.11], [2.696, 6.096, 7.485], [9.591, 0.456, 3.402], [0.228, 8.256, 1.124], [3.902, 7.512, 6.031], [9.68, 10.086, 7.255], [6.884, 0.758, 7.131], [3.907, 9.253, 3.555], [7.008, 0.996, 2.162], [5.268, 1.437, 4.537], [6.325, 3.704, 0.525], [9.634, 4.292, 10.017], [3.163, 8.69, 0.389], [5.587, 2.225, 9.034], [0.123, 2.74, 3.575], [0.987, 0.494, 5.269], [8.509, 3.689, 1.948], [1.174, 4.718, 5.292], [2.515, 9.148, 7.365], [4.945, 6.891, 3.692], [8.968, 7.134, 9.813], [4.522, 4.577, 8.006], [4.793, 9.894, 8.786], [1.97, 4.562, 2.373], [1.351, 2.388, 1.062], [4.566, 5.891, 0.866], [7.101, 5.136, 8.986], [7.66, 5.982, 1.366], [6.941, 3.569, 6.714], [7.948, 6.593, 4.282], [2.729, 1.948, 3.466], [2.399, 7.327, 2.419], [8.346, 2.339, 8.571], [3.355, 3.378, 10.309], [5.088, 7.375, 8.34], [2.618, 0.927, 9.133], [4.39, 0.94, 0.873], [1.528, 3.895, 8.526], [1.581, 7.71, 4.811], [5.89, 9.059, 1.503], [0.395, 7.442, 7.288], [0.415, 1.748, 8.813], [9.118, 8.856, 5.13], [8.622, 4.212, 4.592], [5.073, 9.593, 6.132], [8.011, 1.235, 5.142], [8.446, 8.605, 2.233], [9.817, 2.518, 6.472], [7.299, 10.021, 9.666], [5.906, 5.88, 6.04], [1.399, 10.0, 2.667], [3.991, 4.19, 5.006], [2.866, 2.158, 6.347], [7.964, 7.392, 7.242], [6.514, 9.256, 4.272], [9.224, 0.276, 0.774], [9.488, 4.863, 7.413]], "Sc": [[7.888, 5.433, 6.2], [1.343, 5.946, 3.623], [7.086, 7.139, 8.969], [5.148, 0.398, 2.685], [0.028, 6.071, 8.765], [1.66, 0.67, 7.251], [4.516, 7.682, 1.84], [2.545, 4.146, 6.709], [0.15, 3.934, 1.595], [3.262, 5.266, 9.577], [9.158, 0.573, 9.137], [8.324, 2.09, 3.211]]}}, "structure_relaxed_by_dft": {"cubic_cell_side_angstrom": 10.354, "positions_angstrom": {"Al": [[2.044, 7.592, 6.566], [4.946, 2.556, 0.347], [10.184, 3.607, 5.124], [9.362, 8.376, 6.822], [8.004, 2.171, 6.778], [10.078, 9.726, 2.019], [1.873, 2.427, 9.681], [9.134, 7.127, 1.276], [6.121, 3.787, 8.269], [5.509, 4.649, 1.759], [4.926, 8.382, 4.79], [6.147, 0.604, 8.687], [7.91, 4.507, 0.249], [7.941, 8.287, 3.955], [9.576, 0.218, 5.296], [2.789, 3.054, 2.001], [6.326, 0.339, 5.499], [8.123, 5.222, 3.11], [5.268, 5.348, 4.515], [9.929, 3.327, 8.31], [2.241, 8.743, 3.54], [3.635, 10.219, 10.052], [4.3, 8.835, 7.491], [1.096, 1.19, 3.626], [4.556, 6.206, 7.142], [3.822, 2.409, 4.836], [1.809, 7.681, 0.787], [7.47, 9.945, 1.128]], "O": [[6.347, 4.678, 3.3], [9.949, 5.904, 2.491], [1.627, 6.302, 10.106], [4.538, 3.196, 2.107], [2.695, 6.099, 7.484], [9.601, 0.456, 3.401], [0.231, 8.25, 1.147], [3.905, 7.521, 6.038], [9.679, 10.091, 7.265], [6.89, 0.77, 7.14], [3.914, 9.264, 3.56], [7.021, 0.995, 2.166], [5.273, 1.44, 4.542], [6.336, 3.701, 0.523], [9.644, 4.306, 10.03], [3.165, 8.697, 0.395], [5.584, 2.231, 9.038], [0.12, 2.739, 3.578], [0.981, 0.502, 5.277], [8.514, 3.689, 1.95], [1.171, 4.721, 5.297], [2.516, 9.156, 7.373], [4.959, 6.903, 3.698], [8.976, 7.147, 9.826], [4.527, 4.589, 8.021], [4.793, 9.905, 8.795], [1.968, 4.565, 2.377], [1.356, 2.393, 1.063], [4.573, 5.887, 0.872], [7.103, 5.143, 8.997], [7.674, 5.98, 1.369], [6.953, 3.578, 6.721], [7.943, 6.598, 4.282], [2.729, 1.957, 3.474], [2.41, 7.332, 2.425], [8.354, 2.357, 8.585], [3.356, 3.377, 10.317], [5.101, 7.383, 8.348], [2.623, 0.929, 9.144], [4.397, 0.938, 0.874], [1.524, 3.897, 8.536], [1.587, 7.72, 4.814], [5.903, 9.067, 1.505], [0.397, 7.45, 7.29], [0.414, 1.753, 8.817], [9.12, 8.861, 5.132], [8.632, 4.216, 4.593], [5.09, 9.596, 6.142], [8.023, 1.237, 5.149], [8.452, 8.61, 2.241], [9.821, 2.535, 6.483], [7.3, 10.049, 9.672], [5.911, 5.882, 6.05], [1.403, 10.011, 2.671], [3.993, 4.201, 5.01], [2.873, 2.164, 6.352], [7.979, 7.39, 7.246], [6.52, 9.278, 4.269], [9.234, 0.258, 0.77], [9.498, 4.878, 7.426]], "Sc": [[7.899, 5.439, 6.204], [1.352, 5.948, 3.632], [7.093, 7.145, 8.974], [5.163, 0.402, 2.693], [0.034, 6.082, 8.772], [1.666, 0.677, 7.256], [4.527, 7.688, 1.837], [2.541, 4.15, 6.72], [0.145, 3.937, 1.605], [3.275, 5.27, 9.595], [9.165, 0.583, 9.147], [8.325, 2.092, 3.22]]}}, "run_times": ["melt and quench on the learned potential PET-MAD-S 1.6 (with VASP's single points, to correct its pressure), 6 runs (100 atoms): 2,741 to 4,890 s each on 4 vCPUs (Intel Xeon).", "r²SCAN+rVV10 relaxation in VASP, 6 runs (100 atoms): 215 to 529 s each on 16 vCPUs (AMD EPYC, Intel Xeon).", "r²SCAN response to a field in VASP, 4 runs (100 atoms): 725 to 1,740 s each on 16 vCPUs (AMD EPYC, Intel Xeon).", "r²SCAN+rVV10 force constants in VASP, 4 runs (100 atoms): 385 to 684 s each on 16 vCPUs (AMD EPYC, Intel Xeon).", "r²SCAN+rVV10 elastic constants in VASP, 6 runs (100 atoms): 694 to 1,247 s each on 16 vCPUs (AMD EPYC, Intel Xeon).", "HSE06 levels in VASP, 4 runs (100 atoms): 116 to 238 s each on 16 vCPUs (AMD EPYC, Intel Xeon).", "r²SCAN optical spectrum in VASP, 4 runs (100 atoms): 505 to 738 s each on 16 vCPUs (AMD EPYC)."]}